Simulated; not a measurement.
{"formula": "AgInHfS3", "space_group": "Cmcm", "property": "band gap", "method": {"name": "HSE06, without phonons or spin–orbit coupling, but for the values that name the coupling", "program": "dft", "known_error": "In our tests on nine compounds of Cu with an early transition metal, HSE06 was usually too wide, by 0.3 eV on average, and in two such oxides of Ag it was within 0.25."}, "notes": ["The change that spin–orbit coupling makes to the gap is from HSE06 made self-consistent with it.", "Coordinates of k are in the reciprocal axes of the conventional cell."], "values": {"band_gap_eV": 1.34, "gap_type": "indirect", "valence_top_at": "zone-boundary point k = (0.5, 0.5, 0)", "conduction_bottom_at": "zone-boundary point k = (0.5, 0.5, 0.5)", "least_direct_gap_eV": 1.37, "least_direct_gap_at": "zone-boundary point k = (0.5, 0.5, 0)", "band_gap_with_spin_orbit_eV": 1.33, "gap_type_with_spin_orbit": "indirect, but nearly direct", "least_direct_gap_with_spin_orbit_eV": 1.36}, "structure": {"cell": {"a": 3.645, "b": 15.316, "c": 10.019}, "sites": [["Ag", "4c", 0, 0.3082, 0.25], ["In", "4c", 0, 0.6674, 0.25], ["Hf", "4a", 0, 0, 0], ["S", "4c", 0, 0.0406, 0.25], ["S", "8f", 0, 0.3871, 0.032]], "relaxed_in": "r²SCAN", "starting_structure": "a calculated one from the Open Quantum Materials Database"}, "ground_state": {"method": "r²SCAN", "program": "dft", "energy_above_hull_meV_per_atom": 71, "band_gap_eV": 1.01, "band_gap_with_spin_orbit_eV": 1.0, "magnetic_order": "none"}, "run_times": {"this_property": ["HSE06 single point with band energies, 2 runs (12 atoms): 24 s (20 k-points, bands at 3 k-points) and 37 s (81 k-points, bands at 8 k-points) on 16 vCPUs (AMD EPYC).", "HSE06+SOC single point with band energies (12 atoms, 20 k-points, bands at 3 k-points): 54 s on 32 vCPUs (AMD EPYC).", "Together these used 45 vCPU-minutes."]}}